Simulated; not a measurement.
{"formula": "MnNiCu2", "space_group": "I-4m2", "property": "magnetocrystalline anisotropy and orbital moments", "method": {"name": "r²SCAN with spin–orbit coupling, in the projected form, by second variation, summed by tetrahedra", "program": "dft", "known_error": "On 20 ferromagnetic metals in our tests, given their measured structures and orders, it had the measured easy direction for 16 and the anisotropy constant within a factor of two for 10, but another order can reverse its sign. r²SCAN has no unique form for spins that can tilt. On 60 random magnets with small cells, in the DFT code but with smearing, older PAW data and coarser k-meshes, the spin–orbit part in its multicollinear form, which we trust less, differed from the projected form's by a median of 21%, and had the other sign for 6. In the projected form, second variation came within 10% of self-consistent runs for 56 of the 58 of those that had both."}, "notes": ["The anisotropy field is 2K/M, the magnetic hardness is √(K/μ₀M²), and the bound on the energy product is for a coercivity as large as that field.", "The anisotropy is for 0 K, and includes the dipolar energy. We haven't tested the orbital moments against measurements.", "An element's sites are numbered as they come in the structure.", "The remaining notes are on the crystal's structure and ground state.", "r²SCAN can give a metal moments that are too large, or that the real one lacks, and can choose the wrong order."], "caution": "The crystal's structure or ground state is in some doubt; see the notes after the results.", "structure": {"cell": {"a": 3.632, "c": 7.152}, "sites": [["Mn", "2a", 0, 0, 0], ["Ni", "2c", 0, 0.5, 0.25], ["Cu", "2b", 0, 0, 0.5], ["Cu", "2d", 0, 0.5, 0.75]], "relaxed_in": "r²SCAN", "starting_structure": "a calculated one from the Alexandria database"}, "values": {"anisotropy_constant_MJ_per_m3": 0.094, "anisotropy_energy_meV_per_magnetic_atom": 0.014, "easy_axis": "c", "direction_is_clear_of_the_k_point_error": true, "anisotropy_field_T": 0.22, "magnetic_hardness_parameter": 0.32, "bound_on_the_energy_product_kJ_per_m3": 150, "spin_magnetisation_T": 1.08, "orbital_moments_μB": {"spins along c": {"Mn": 0.013, "Ni": 0.03, "Cu1": 0.005, "Cu2": 0.008}, "spins along a": {"Mn": 0.015, "Ni": 0.032, "Cu1": 0.004, "Cu2": 0.006}}}, "ground_state": {"method": "r²SCAN", "program": "dft", "energy_above_hull_meV_per_atom": 65, "magnetic_order": "ferromagnetic", "kind_of_order_is_decided_in_this_method": false}, "notes_on_the_results": {"notes": ["Spin–orbit coupling is added to the collinear state by second variation. In r²SCAN the spin moments within atomic spheres are Mn 3.73, Ni 0.51, Cu1 0.05, Cu2 0.09 μB. The magnetic atoms are taken to be those of Mn and Ni.", "The easy axis is c. Spins at right angles to it, along a, cost 0.0138 meV per magnetic atom more, so K = 0.094 MJ/m³, to within about 0.033 from the k-points and how they are summed.", "In meV per magnetic atom, the energy along a less that along c is made of +0.0144 from spin–orbit coupling in second variation with smearing, +0.0009 from removing the smearing and −0.0015 from the dipolar fields between the atoms (without a sample's shape). Half the change in each element's spin–orbit energy is Mn −0.0284, Ni +0.0256, Cu +0.0168. That splits what two elements cause together equally between them, and would add up to the first part if second order were exact.", "Orbital moments are means over a site's atoms, projected on orthogonalised (Löwdin) atomic orbitals, in second variation, and positive where parallel to the atom's spin.", "The dipolar part is summed over the spin density of the run without spin–orbit coupling. It leaves out each atom's field on itself, taking an atom to be all the points that lie nearest to it. With touching spheres as the atoms, it would be −0.0017 meV per magnetic atom, in place of −0.0015.", "In its projected form, r²SCAN sees the spin density only along the direction that is being tested, so a tilt of the spins away from that direction has no exchange field.", "The finest k-mesh has 6,912 points. The directions' energies are summed on it by tetrahedra, which have no smearing but converge more slowly with the k-mesh. The density, the spin and orbital moments and the elements' shares have a Gaussian smearing of 0.1 eV. The PAW data and the cutoff, of 528 eV, are the defaults of the DFT code.", "The remaining notes are on the crystal's structure and ground state.", "The magnetic order is undecided, since the lowest states are too close to rank with confidence."]}, "run_times": {"this_property": ["r²SCAN single point (4 atoms, 864 k-points, spin-polarised): 34 s on 4 vCPUs (Intel Xeon).", "NumPy and SciPy, dipolar sum over the spin density: 3 s on 4 vCPUs (Intel Xeon).", "r²SCAN single point with force-theorem magnetic anisotropy, continued from the converged state (4 atoms, 864 k-points, 6,912-point k-mesh for the non-self-consistent bands, spin-polarised): 4.3 min on 4 vCPUs (Intel Xeon).", "Together these used 20 vCPU-minutes."]}}